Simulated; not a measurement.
{"formula": "CsZnCrSe3", "space_group": "P2_1/m", "property": "band gap", "method": {"name": "HSE06, without phonons or spin–orbit coupling", "program": "dft", "known_error": "In our tests on 44 magnetic insulators of 3d metals, HSE06 missed the measured gap, mostly an edge of absorption, by 0.7 eV on average, and was usually too wide."}, "notes": ["The least direct gap is taken within one spin.", "HSE06 can open a false gap in a magnetic chalcogenide, pnictide or intermetallic compound of V, Cr, Fe, Co or Ni that is really a metal, or make a real gap far too wide: in one of our tests three times the measured one.", "Coordinates of k are in the reciprocal axes of the conventional cell.", "The remaining notes are on the crystal's structure and ground state.", "r²SCAN+rVV10 can choose the wrong magnetic order, or give one to a crystal that really has none."], "caution": "The crystal's structure or ground state is in some doubt; see the notes after the results.", "structure": {"cell": {"a": 9, "b": 3.885, "c": 10.024, "beta": 114.5}, "sites": [["Cs", "2e", 0.2326, 0.25, 0.2545], ["Zn", "2e", 0.0817, 0.25, 0.6122], ["Cr", "2e", 0.6672, 0.25, 0.1362], ["Se", "2e", 0.1381, 0.25, 0.8658], ["Se", "2e", 0.5181, 0.25, 0.8648], ["Se", "2e", 0.7797, 0.25, 0.4372]], "relaxed_in": "r²SCAN+rVV10", "starting_structure": "a calculated one from the Open Quantum Materials Database"}, "values": {"band_gap_eV": 1.64, "gap_type": "indirect", "valence_top_at": "Γ", "conduction_bottom_at": "zone-boundary point k = (0, 0, 0.5)", "least_direct_gap_eV": 1.75, "least_direct_gap_at": "zone-boundary point k = (0, 0, 0.5)"}, "ground_state": {"method": "r²SCAN+rVV10", "program": "dft", "energy_above_hull_meV_per_atom": 36, "band_gap_eV": 1.24, "magnetic_order": "ferromagnetic", "kind_of_order_is_decided_in_this_method": false}, "notes_on_the_results": {"notes": ["Both edges belong to the majority spin.", "The remaining notes are on the crystal's structure and ground state.", "The magnetic order is undecided, since the lowest states are too close to rank with confidence.", "The gap depends on the order: in r²SCAN+rVV10 and on the same k-points, another state, with opposed spins and no net moment, has a gap that is 0.10 eV wider."]}, "run_times": {"this_property": ["HSE06 single point with band energies (12 atoms, 30 k-points, bands at 7 k-points, spin-polarised): 69 s on 16 vCPUs (Intel Xeon).", "PBEsol+U single point (12 atoms, 12 k-points, spin-polarised): 10 s on 4 vCPUs (Intel Xeon).", "HSE06 single point (12 atoms, 30 k-points, spin-polarised): 34 s on 16 vCPUs (AMD EPYC).", "Together these used 28 vCPU-minutes."]}}